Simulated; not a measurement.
{"formula": "Ge3O4", "space_group": "P4_2/mbc", "property": "point defect", "of": {"defect": "interstitial H"}, "method": {"name": "r²SCAN supercell at one k-point, searched from several starting structures in PBEsol, corrected for its size, and set against HSE06's band edges", "program": "VASP 6.6.1, with our DFT code for the band edges and the permittivity, and pydefect 0.10.1 for the correction", "known_error": "Hydrogen's levels were 0.07 eV from measured ones on average in eight semiconductors, though in wide gaps it came out deep where a shallow state is also seen; formation energies were 0.5 eV off for Schottky and Frenkel pairs, nearly all in halides, and a like calculation of neutral oxygen vacancies was 0.8 eV off."}, "notes": ["Charges from +1 to −1 were calculated, in a supercell of 56 atoms whose images lie 9.8 Å apart. There, at one mean-value k-point, away from Γ, VASP relaxed 14 defect structures with PBEsol, and then, with r²SCAN, the best at each charge that the defect held. A relaxation stops, often at its first step in the second functional, once it is predicted to gain under 4 meV more in the first or 8 meV in the second, and that gain is counted. One that runs out of steps may have up to 50 meV left. The size correction (after Kumagai and Oba) uses a static permittivity of 12.1 to 15.7 by axis.", "Only its likeliest places were calculated, so a lower one may have been missed. Only the nearest neighbours are listed, so longer bonds may be left out. HSE06 often makes so wide a gap too narrow, by a few tenths of an eV or, in the widest, by over 2 eV, so levels may lie further from one edge or both than is given, and one just inside the true gap may be missed. The edges' error also passes into the formation energies of charged states, and of those with a shallow or localised carrier.", "The remaining notes are on the crystal's structure and ground state.", "The gap in r²SCAN is typically 20 to 30% too narrow, by our tests."], "caution": "The crystal's structure or ground state is in some doubt; see the notes after the results.", "structure": {"cell": {"a": 8.042, "c": 5.641}, "sites": [["Ge", "4d", 0, 0.5, 0.25], ["Ge", "8h", 0.148, 0.1674, 0], ["O", "8g", 0.3317, 0.8317, 0.25], ["O", "8h", 0.1023, 0.6203, 0]], "relaxed_in": "r²SCAN", "starting_structure": "a guess, made by putting other elements into another crystal's structure, and relaxing or resizing it with learned potentials"}, "values": {"host_band_gap_eV": 3.18, "stable_charges": [1, -1], "transition_levels": [{"charges": "+1/-1", "above_valence_band_eV": 1.92, "below_conduction_band_eV": 1.25}], "formation_energy_with_fermi_level_at_valence_band_top_eV": {"+1": -0.11, "0": 2.23, "-1": 3.74}, "formation_energy_with_fermi_level_in_mid_gap_eV": 1.48, "growth_for_these_energies": {"favours_the_defect": "most", "chemical_potentials_from_elements_at_0_K_eV": {"H": -0.71}, "in_equilibrium_with": ["H₂ gas at 1000 K and 1 bar"]}, "capture_of_a_carrier": {"charge_before": 0, "captures": "electron", "zero_phonon_line_eV": 1.67, "relaxation_energy_eV": 0.96, "mean_phonon_energy_meV": 73, "huang_rhys_factor": 13.2, "classical_barrier_to_nonradiative_capture_eV": 0.13, "emission_peak_if_radiative_eV": 0.71, "emission_width_at_300_K_eV": 0.66}}, "ground_state": {"method": "r²SCAN", "program": "our DFT code", "energy_above_hull_meV_per_atom": 100, "magnetic_order": "none"}, "notes_on_the_results": {"notes": ["Aligned by the mean electrostatic potential, HSE06's valence-band top lies 0.34 eV below r²SCAN's, and its conduction-band bottom 0.37 eV above r²SCAN's, whose gap is 2.47 eV with the supercell's settings. Unless it is said below, a deep level stays put while those edges move, so its depth changes by that edge's shift.", "The level (+1/−1) takes more than one electron at once (negative U), and there the charge 0 lies 0.42 eV higher.", "At a charge of +1, it has 1 Ge at 1.55 Å. At a charge of −1, it has 2 Ge at 1.71 to 1.94 Å.", "At a charge of 0 the defect can capture an electron from the conduction-band bottom, which frees 1.67 eV. The atoms then move, by 3.0 amu^½ Å in mass-weighted distance, and give 0.96 eV to phonons, so the emission peaks at 0.71 eV. Of that relaxation, 0.27 eV is the correction for the cell's size, mostly for the ions' polarisation beyond it. The motion and its forces are only those within the cell. By the forces that set off that motion, the phonons' mean energy is 73 meV, and so the Huang–Rhys factor is 13. That makes the band 0.62 eV wide at half its height in the cold, and 0.66 eV at 300 K. The two states' parabolas cross 0.13 eV up, which is the classical barrier to capture without light. Any error in HSE06's gap passes into these energies. This capture is at the level (0/−1), 1.51 eV above the valence-band top and 1.67 eV below the conduction-band bottom. That isn't among the levels above, since the state at a charge of 0 misses being stable by 0.42 eV where it comes nearest. In that state, with one unpaired electron and 70% of the atoms' spin on one Ge, one H and one O, it has 1 Ge at 1.66 Å. Stiff modes rule the phonons' mean energy, so the Huang–Rhys factor is a lower bound. In our tests in GaN, this method's emission peaks were 0.15 to 0.9 eV too low.", "H₂ is taken as no richer than at 1000 K and 1 bar, and all else is at 0 K. Steam and hydrogen's other gaseous compounds are counted only as solids at 0 K, so in a crystal that hydrogen reduces easily the true formation energy is higher. With the Fermi level less than 0.11 eV above the valence-band top its energy is below zero, so it would form until it had pushed the Fermi level back.", "The remaining notes are on the crystal's structure and ground state.", "The crystal's relaxation began in space group Pbam with 28 atoms in the primitive cell, and ended within 0.03 Å of the higher symmetry of space group P4_2/mbc.", "Learned potentials relaxed some other structures of this formula and put them higher, and DFT didn't calculate them, so one may still be lower."]}, "run_times": {"this_property": ["Our DFT code, r²SCAN single point (28 atoms, 24 k-points): 12 s on 4 vCPUs (Intel Xeon).", "Our DFT code, HSE06 single point with band energies (28 atoms, 36 k-points, bands at 1 k-point): 1.7 min on 16 vCPUs (Intel Xeon).", "Our DFT code, r²SCAN single point with band energies (28 atoms, 54 k-points, bands at 4 k-points): 13 s on 4 vCPUs (Intel Xeon).", "Our DFT code, r²SCAN DFPT Γ-point phonons, permittivity and Born charges with their ground state (28 atoms, 48 k-points, further k-points of its own for the field's response): 97 s on 16 vCPUs (AMD EPYC).", "pydefect, finite-size charge corrections, 16 runs: 2 to 3 s each on 4 vCPUs (AMD EPYC), summing to 38 s.", "Its runs, timed or not, include those on the perfect crystal, and any on an element, but not those behind its hull of competing phases."]}}